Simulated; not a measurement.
{"molecule": "[InBr3]2", "what": "The cross section and rate for the ionisation of indium tribromide dimer by electrons, with its polarisability, in the gas", "formula": "Br6In2", "about": "Each species is calculated as one molecule in vacuum, in its lowest form found. Molecules are chosen to fill series, and some have never been made.", "series": ["The ions of the dimer of MBr3, in the gas", "The ions of the dimer of InX3, in the gas"], "method": {"structure": "The lowest form found of the neutral, a singlet, from starts that the learned potential OrbMol-v2 proposed. It was relaxed in ωB97X-D3(BJ), in PySCF.", "cross_section": "The binary-encounter-Bethe (BEB) model of Kim and Rudd (Phys. Rev. A 50, 3954), a formula with no fitted constant, on the binding and kinetic energies of Hartree–Fock orbitals from PySCF 2.15.1. Those are in def2-TZVP. The level with the largest share (79%) of the orbital that ωB97X-D3(BJ)'s ion lacks is moved to ωB97M-V's vertical ionisation energy, as is any that lies above that, and the others keep Hartree–Fock's energies, which are often too deep. The rates depend strongly on those levels, so they're rougher than the peak. It's the total over all the ions that a collision gives, but leaves out excitation followed by autoionisation. Orbitals of like energies are listed together. Atoms beyond Ne have that basis uncontracted, and SBKJC core potentials, after Huo and Kim (Chem. Phys. Lett. 319, 576). Ionisation from those cores is left out.", "on_G₀W₀'s_levels": "The same sum, on ωB97X-D3(BJ)'s orbitals in that basis, with their binding energies from PySCF's G₀W₀ (density-fitted, by analytic continuation), and with no level moved. Each estimates a band of the photoelectron spectrum, without spin–orbit coupling, though beyond about 20 eV a real band often breaks up into satellites. Levels that DFT puts deeper than 40 eV only keep DFT's energies, and are marked so. A level's make-up is Löwdin's, in the free atoms' orbitals.", "dipole_and_polarisability": "ωB97M-V without its VV10 term, in PySCF, with all electrons in x2c-TZVPPall and diffuse functions. The polarisability is the electronic part alone, from the dipole in small static fields."}, "checks_against_measurements": ["On 13 measured peak cross sections of main-group molecules (etchants, CO2 and halides of Si, Ga, Ge and Sn), BEB on Hartree–Fock's levels is off by a mean of 1.54 Å² (20.6%), and it misses the limits that were set beforehand (20% in values, 50% in their differences, and 85% of those with the right sign). Its mean signed error is -9.8%, and its largest is 3.71 Å². Its differences between related molecules are 38% off, and 10 of the 11 that are clearly not zero have the right sign. On those 13, BEB on G₀W₀'s levels is off by 22.7%, and misses the limits too. On 7 more (alcohols, oxides of nitrogen and C2H2), which are too few to judge, the two are off by 12.5% and 20.6%, or 16.1% and 19.5% with a rough value for SiMe4.", "The rates, and the cross sections away from the peak, aren't checked.", "On 240 measured photoelectron bands up to 20 eV, of 50 small closed-shell molecules with no metal (matched in order), G₀W₀ is off by a mean of 0.24 eV (1.6%) and at most 1.0 eV, which passes the limit of 3% that was set beforehand. On 58 measured first bands of closed shells, many with heavy atoms, G₀W₀ is off by a mean of 0.15 eV (1.3%) and at most 0.5 eV, which passes the limit of 3% that was set beforehand. Radicals' aren't checked.", "On 16 measured polarisabilities (of hydrides, halides, three metallocenes and OsO4), ωB97M-V is off by a mean of 0.31 Å³ (3.6%), which passes the limit of 6% that was set beforehand, as do its trends. It had no case like this one, so this counts as unchecked."], "vertical_ionisation_energy_eV": {"ωB97M-V": 10.7, "PBE0-D3(BJ)": 10.06, "r²SCAN-D4": 9.66, "B2GP-PLYP-D3(BJ)": 10.69}, "Hartree–Fock_orbitals_[binding_eV,kinetic_eV,electrons]": [[11.6, 19.2, 8, "moved to the ionisation energy"], [11.8, 18.9, 8], [12.2, 22.0, 2], [13.0, 19.9, 8], [13.8, 19.2, 2], [13.9, 16.6, 2], [14.3, 18.5, 2], [16.4, 17.3, 4], [27.7, 27.4, 6], [27.7, 31.5, 2], [28.6, 46.3, 2], [29.7, 25.3, 2], [30.4, 121.9, 10], [30.8, 107.9, 6], [31.1, 92.2, 4], [99.9, 89.6, 12], [147.1, 59.7, 4]], "BEB_cross_section_Å²": {"12 eV": 0.858, "15 eV": 5.2, "20 eV": 12.7, "30 eV": 21.3, "50 eV": 27.8, "70 eV": 28.7, "100 eV": 27.3, "200 eV": 21.2, "500 eV": 12.3, "1000 eV": 7.49}, "its_peak": {"eV": 66, "Å²": 28.7}, "BEB_rate_coefficient_for_Maxwellian_electrons_m³_per_s": {"kT = 2 eV": {"value": 7.1e-16, "with_the_methods'_highest_and_lowest_ionisation_energies": [7.1e-16, 1.1e-15]}, "kT = 3 eV": {"value": 6.4e-15, "with_the_methods'_highest_and_lowest_ionisation_energies": [6.4e-15, 8.4e-15]}, "kT = 5 eV": {"value": 4.3e-14, "with_the_methods'_highest_and_lowest_ionisation_energies": [4.3e-14, 5.1e-14]}, "kT = 10 eV": {"value": 2.2e-13, "with_the_methods'_highest_and_lowest_ionisation_energies": [2.2e-13, 2.4e-13]}}, "on_G₀W₀'s_levels": {"G₀W₀_levels_[binding_eV,kinetic_eV,electrons,make-up]": [[11.0, 19.5, 14, "98% Br 4p"], [11.2, 19.1, 2, "94% Br 4p"], [11.4, 22.7, 2, "97% Br 4p"], [12.1, 19.8, 4, "94% Br 4p"], [12.2, 21.0, 4, "92% Br 4p"], [12.9, 19.6, 2, "80% Br 4p"], [13.0, 16.8, 2, "85% Br 4p"], [13.2, 18.8, 2, "81% Br 4p"], [15.4, 18.1, 4, "60% Br 4p, 29% In 5s"], [23.8, 44.8, 6, "64% Br 4s, 26% In 4d"], [23.8, 50.5, 2, "63% Br 4s, 30% In 4d"], [24.6, 76.4, 2, "53% In 4d, 41% Br 4s"], [25.7, 57.4, 2, "47% Br 4s, 42% In 4d"], [26.1, 118.9, 10, "97% In 4d"], [26.2, 48.1, 2, "53% Br 4s, 36% In 4d"], [26.3, 89.0, 6, "73% In 4d, 22% Br 4s"], [26.5, 58.3, 2, "48% Br 4s, 46% In 4d"], [87.3, 89.8, 12, "100% In 4p", "DFT's"], [130.4, 60.4, 4, "99% In 4s", "DFT's"]], "BEB_cross_section_Å²": {"12 eV": 1.15, "15 eV": 6.47, "20 eV": 14.5, "30 eV": 24.0, "50 eV": 30.8, "70 eV": 31.6, "100 eV": 30.0, "200 eV": 23.2, "500 eV": 13.5, "1000 eV": 8.18}, "its_peak": {"eV": 65, "Å²": 31.6}, "BEB_rate_coefficient_for_Maxwellian_electrons_m³_per_s": {"kT = 2 eV": 8.7e-16, "kT = 3 eV": 7.7e-15, "kT = 5 eV": 5e-14, "kT = 10 eV": 2.5e-13}, "agreement": "Its first level, at 10.91 eV, is 1% above ωB97M-V's vertical ionisation energy without its spin–orbit shift. Its peak is 10% above that on Hartree–Fock's levels, and its rate at kT = 3 eV is 20% above theirs."}, "in_ωB97M-V": {"dipole_moment_D": 0.01, "mean_polarisability_Å³": 29.7}, "atoms_in_ωB97X-D3(BJ)_Å": "In 0.000 0.000 0.000; Br -0.833 0.957 -2.273; Br -0.820 1.430 1.774; Br -0.190 -2.413 -0.066; In 1.635 1.613 -2.778; Br 2.469 0.650 -0.508; Br 2.458 0.191 -4.557; Br 1.820 4.026 -2.704", "run_times": ["ωB97X-D3(BJ) relaxations of a neutral species, with its vibrations, and its single points in four functionals and with spin–orbit coupling, and its ions at that structure, its Hartree–Fock orbitals and its dipole in small fields, in PySCF (8 atoms): 2,627 s on 16 vCPUs (AMD EPYC).", "ωB97X-D3(BJ) single points of a neutral and its cation, with the neutral's Hartree–Fock orbitals and G0W0 levels, in PySCF (8 atoms): 1,497 s on 16 vCPUs (AMD EPYC)."]}